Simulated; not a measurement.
{"formula": "RbZnAlAs2", "space_group": "Cmme", "property": "band gap", "method": {"name": "HSE06, without phonons or spin–orbit coupling, but for the values that name the coupling", "program": "dft", "known_error": "In our tests on 150 semiconductors to which it gave 1 to 4 eV, HSE06 missed the measured gap by 0.3 eV on average, and was up to about 1 eV too narrow in ionic ones."}, "notes": ["Coordinates of k are in the reciprocal axes of the conventional cell."], "structure": {"cell": {"a": 6.069, "b": 14.369, "c": 6.093}, "sites": [["Rb", "4g", 0, 0.25, 0.2371], ["Zn", "4c", 0, 0, 0], ["Al", "4b", 0.25, 0, 0.5], ["As", "8m", 0, 0.1052, 0.7134]], "relaxed_in": "r²SCAN+rVV10", "starting_structure": "a calculated one from the Alexandria database"}, "values": {"band_gap_eV": 1.58, "gap_type": "indirect, but nearly direct", "valence_top_at": "Γ", "conduction_bottom_at": "zone-boundary point k = (0, 1, 0)", "least_direct_gap_eV": 1.59, "least_direct_gap_at": "zone-boundary point k = (0, 1, 0)", "band_gap_with_spin_orbit_eV": 1.56}, "ground_state": {"method": "r²SCAN+rVV10", "program": "dft", "energy_above_hull_meV_per_atom": 46, "band_gap_eV": 1.31, "magnetic_order": "none"}, "notes_on_the_results": {"notes": ["The gap with spin–orbit coupling is HSE06's, less the 0.02 eV that the coupling takes from the gap in r²SCAN on this structure."]}, "run_times": {"this_property": ["HSE06 single point with band energies (10 atoms, 75 k-points, bands at 4 k-points): 29 s on 16 vCPUs (Intel Xeon).", "r²SCAN single point, 2 runs (10 atoms): 9 s (36 k-points) and 17 s (144 k-points) on 4 vCPUs (Intel Xeon).", "r²SCAN single point with band energies, 6 runs (10 atoms, 36 k-points): from 9 s to 13 s (both of those: bands at 7 k-points) on 4 vCPUs, summing to 66 s.", "r²SCAN+SOC single point with band energies (10 atoms, 36 k-points, with a search for the band edges over many further k-points): 7 s on 16 vCPUs (AMD EPYC).", "Together these used 16 vCPU-minutes.", "Of these, the runs added for a study of the band edges with spin–orbit coupling (methods run: r²SCAN, r²SCAN+SOC) used 8.0 vCPU-minutes.", "A calculation may also rest on runs that weren't added for it."]}}